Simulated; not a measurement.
{"formula": "V4GaAlN2", "space_group": "P-6m2", "property": "orbital make-up of the electronic states", "method": {"name": "r²SCAN, with Löwdin's projections of the states", "program": "our DFT code", "known_error": "In our tests on 61 crystals, our DFT code and VASP agreed within 0.05 eV on a centre and 1 point on a share nine times in ten, but another choice of orbitals often changes a share by 10 to 60% of itself, and typically moves a centre by 0.1 eV, or by 0.3 for an early metal's d and 0.7 for a metal's p."}, "notes": ["Our DFT code projects the states on free atoms' orbitals, made orthogonal by Löwdin's method, and our own script averages over energy, so counts and shares are approximate.", "A shell's centre is the mean energy of the middle 80% of its filled states, over all its element's atoms, and its marks are the means around their 10% and 90% points. Its count includes its share of the bonds, so a formally empty shell has one too.", "What a shell has below the lowest energy that is counted, as in the 2s bands of N, O and F, is left out, so its count can be short.", "Energies are from the Fermi level, and states are counted down to −12 eV, or −17 for Ga 4s. A shell may have gaps between its marks, so its centre is a mean and needn't be a level. Weight in a distant band can pull a mark far out, and the centre too.", "Densities of states are of both spins, and are converged to about 5%, except beside narrow peaks and in dips. Those at the Fermi level are averaged over about 0.1 eV, so beside a steep edge they take in its tail.", "The rest of the states lies in shells that aren't named, such as most elements' outer s, or in no orbital, as between the atoms. Most metals' empty p shells aren't projected on, so their neighbours' counts and shares take in part of that weight.", "The remaining notes are on the crystal's structure and ground state.", "r²SCAN can give a metal moments that are too large, or that the real one lacks, and can choose the wrong order."], "caution": "The crystal's structure or ground state is in some doubt; see the notes after the results.", "values": {"filled_shells": {"V 3d": {"electrons_per_atom": 3.8, "centre_eV": -2.58, "lower_mark_eV": -6.6, "upper_mark_eV": -0.4}, "Ga 4s": {"electrons_per_atom": 1.1, "centre_eV": -6.9, "lower_mark_eV": -10.2, "upper_mark_eV": -3.3}, "Ga 4p": {"electrons_per_atom": 2.3, "centre_eV": -3.81, "lower_mark_eV": -8.4, "upper_mark_eV": -1.6}, "Al 3p": {"electrons_per_atom": 2.3, "centre_eV": -3.66, "lower_mark_eV": -7.5, "upper_mark_eV": -1.6}, "N 2p": {"electrons_per_atom": 4.1, "centre_eV": -6.4, "lower_mark_eV": -7.8, "upper_mark_eV": -4.9}}, "states_at_the_fermi_level_per_eV_per_atom": 0.56, "mean_states_per_eV_per_atom_in_ranges_from_the_fermi_level": {"−1.5 to 0 eV": 0.49, "−0.3 to 0 eV": 0.52, "0 to 0.3 eV": 0.69, "0 to 1.5 eV": 0.9}, "shares_at_the_fermi_level_percent": {"V 3d": 89, "N 2p": 4, "Ga 4p": 2, "Al 3p": 2, "the rest": 3}, "states_at_the_fermi_level_per_eV_per_atom_of_its_element": {"V 3d": 1.01, "Ga 4s": 0.012, "Ga 4p": 0.1, "Al 3p": 0.073, "N 2p": 0.086}}, "structure": {"cell": {"a": 2.862, "c": 13.137}, "sites": [["V", "2g", 0, 0, 0.3348], ["V", "2h", "1/3", "2/3", 0.1614], ["Ga", "1a", 0, 0, 0], ["Al", "1d", "1/3", "2/3", 0.5], ["N", "2i", "2/3", "1/3", 0.2478]], "relaxed_in": "r²SCAN", "starting_structure": "a calculated one, made by putting other elements into a structure from the Materials Project or the Crystallography Open Database and relaxing it with the learned potential PET-OMat"}, "ground_state": {"method": "r²SCAN", "program": "our DFT code", "energy_above_hull_meV_per_atom": 46, "magnetic_order": "antiferromagnetic"}, "notes_on_the_results": {"notes": ["Within 1.5 eV of the Fermi level the density of states, per eV and atom and averaged over about 0.1 eV, is highest (1.18) at +1.30 eV. Within 1.5 eV of the Fermi level it is lowest (0.41) at −0.95 eV.", "The remaining notes are on the crystal's structure and ground state.", "In its magnetic order, a distortion strains the crystal by up to 0.3%, which is averaged out in the structure that is given."]}, "run_times": {"this_property": ["Our DFT code, r²SCAN single point with density of states (16 atoms, 252 k-points, 1,495-point k-mesh for the density of states, spin-polarised): 92 s on 16 vCPUs (AMD EPYC)."]}}